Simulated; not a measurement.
{"formula": "Ba2MnGaSe5", "space_group": "Cmc2_1", "property": "Bader charges", "method": {"name": "r²SCAN+rVV10, with Bader's analysis of the density", "program": "our DFT code", "known_error": "In our tests on over 100 crystals, our DFT code's and VASP's mean charges of an element differed by 0.01 e in the median, and by about 0.3 e at most, in perchlorates, where our DFT code's match a calculation with all the electrons."}, "notes": ["Sites are numbered by element in the order of the structure's list, and are given only where an element's atoms differ by 0.05 e or more.", "A Bader charge is not an oxidation state: in a salt it's usually smaller, and in an alloy it also counts how the atoms share the space.", "Our own script averages the atoms' charges, and gives any maximum of the density on a bond between two like atoms of a non-metal or metalloid to those atoms.", "Electrons between the atoms, as in an electride, count as an atom's unless the density has a maximum there.", "The remaining notes are on the crystal's structure and ground state.", "Without a U, r²SCAN+rVV10 can turn an insulating sulfide or selenide with moments into a metal, as r²SCAN did GaV₄S₈ in our tests, though most such metals had no gap in HSE06 either.", "r²SCAN+rVV10 can give a metal moments that are too large, or that the real one lacks, and can choose the wrong order."], "caution": "The crystal's structure or ground state is in some doubt; see the notes after the results.", "values": {"mean_charges_e": {"Ba": 1.44, "Mn": 1.21, "Ga": 1.05, "Se": -1.03}, "charges_of_unlike_sites_e": {"Se1": -0.83, "Se2": -1.08, "Se3": -1.06, "Se4": -1.1, "Se5": -1.08}, "mean_basin_volumes_Å3": {"Ba": 26.5, "Mn": 12.2, "Ga": 14.6, "Se": 33.4}}, "structure": {"cell": {"a": 4.119, "b": 18.338, "c": 13.066}, "sites": [["Ba", "4a", 0, 0.1206, 0], ["Ba", "4a", 0, 0.1367, 0.3749], ["Mn", "4a", 0, 0.2074, 0.6648], ["Ga", "4a", 0, 0.4349, 0.2564], ["Se", "4a", 0, 0.0612, 0.6487], ["Se", "4a", 0, 0.2926, 0.0419], ["Se", "4a", 0, 0.3097, 0.3126], ["Se", "4a", 0, 0.3419, 0.6836], ["Se", "4a", 0, 0.5036, 0.408]], "relaxed_in": "r²SCAN+rVV10", "starting_structure": "a calculated one from the Alexandria database"}, "ground_state": {"method": "r²SCAN+rVV10", "program": "our DFT code", "energy_above_hull_meV_per_atom": 68, "magnetic_order": "ferromagnetic", "kind_of_order_is_decided_in_this_method": false}, "notes_on_the_results": {"notes": ["The remaining notes are on the crystal's structure and ground state.", "The magnetic order is undecided, since the lowest states are too close to rank with confidence."]}, "run_times": {"this_property": ["Our DFT code, r²SCAN+rVV10 single point with Bader charges (18 atoms, 180 k-points, spin-polarised): 2.5 min on 16 vCPUs (AMD EPYC)."]}}